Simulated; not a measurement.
{"formula": "Rb3DyHo2S6", "space_group": "C2/m", "property": "relaxed structure and formation energy", "method": {"name": "r²SCAN+rVV10", "program": "our DFT code"}, "notes": ["A learned potential took the relaxation's first steps, and DFT finished it. No distortion of lower symmetry was looked for, except any that an order of spins or orbitals brings, so the crystal may be unstable against one.", "The hull is built from a list of measured and predicted phases of these elements, in the same method. Most of those were relaxed by a learned potential and then loosely by DFT, which in a few left the potential's cell as it was.", "A label such as Rb1 counts that element's sites, in the structure's order.", "The formation energy is relative to bcc Rb, hcp Dy (taken without spin, though weak 5d moments would lower that metal by about 20 meV per atom in r²SCAN with 4f frozen), hcp Ho (taken without spin, though weak 5d moments would lower that metal by about 20 meV per atom in r²SCAN with 4f frozen) and orthorhombic S₈.", "Our list of phases has no other structure of this formula, so none was compared.", "Dy and Ho are calculated as trivalent, with their 4f electrons held in the core, so those moments and levels are left out. Their PAW files are pslibrary's, regenerated with an added f projector that was set by agreement with VASP.", "Holding 4f in the core leaves false steps in formation energy from one lanthanide to the next. The energy above the hull mostly cancels these steps. A frozen 4f shell overstates the lanthanides' contraction. In our r²SCAN tests against measured cells, insulators' volumes were typically 2% too large with Pr or Nd and 1 to 2% too small with Dy to Tm, against 0.5% too large with Y, La or Lu.", "The gap in r²SCAN+rVV10 is usually too narrow, but the 4f levels that are left out, above all Pr's and Tb's, can really lie inside a wide gap, and make the real one narrower still."], "structure": {"cell": {"a": 6.968, "b": 12.067, "c": 7.954, "beta": 106.98}, "sites": [["Rb", "2a", 0, 0, 0], ["Rb", "4g", 0, 0.3336, 0], ["Dy", "2d", 0, 0.5, 0.5], ["Ho", "4h", 0, 0.1667, 0.5], ["S", "4i", 0.2299, 0, 0.6931], ["S", "8j", 0.2317, 0.3327, 0.6932]], "relaxed_in": "r²SCAN+rVV10", "before_relaxation": {"source": "a calculated one from the Alexandria database", "space_group": "C2/m", "cell": {"a": 7.045, "b": 12.202, "c": 8.036, "beta": 106.99}, "sites": [["Rb", "2a", 0, 0, 0], ["Rb", "4g", 0, 0.3334, 0], ["Dy", "2d", 0, 0.5, 0.5], ["Ho", "4h", 0, 0.1667, 0.5], ["S", "4i", 0.2294, 0, 0.6914], ["S", "8j", 0.231, 0.3328, 0.6913]]}}, "values": {"formation_energy_eV_per_atom": -2.183, "energy_above_hull_meV_per_atom": 0, "band_gap_eV": 2.6, "gap_is_direct": false, "least_direct_gap_eV": 3.0, "density_g_per_cm3": 4.89, "volume_Å3_per_atom": 26.65, "magnetic_order_without_4f_moments": "none", "dimensions_of_bonding": 3, "is_polar": false, "nearest_neighbours_Å": {"Ho–S": 2.74, "Dy–S": 2.75, "Rb–S": 3.29}, "neighbours": {"Rb1": "6 S (2 at 3.29 and 4 at 3.30 Å) [RbS₆ octahedron, angles 75 to 105°]", "Rb2": "6 S (4 at 3.29 and 2 at 3.30 Å) [RbS₆ octahedron, angles 75 to 105°]", "Dy": "6 S (2 at 2.75 and 4 at 2.76 Å) [DyS₆ octahedron, angles 86 to 94°]", "Ho": "6 S at 2.74 Å [HoS₆ octahedron, angles 86 to 94°]", "S1": "2 Ho at 2.74 Å, 1 Dy at 2.75 Å and 3 Rb at 3.29 Å", "S2": "2 Ho at 2.74 Å, 1 Dy at 2.76 Å and 3 Rb (1 at 3.29 and 2 at 3.30 Å)"}, "lowest_mixture_of_other_formulas": [{"formula": "RbHoS2", "space_group": "R-3m", "share_of_atoms": 0.667, "formation_energy_eV_per_atom": -2.183, "structure_is_from": "the Materials Project"}, {"formula": "RbDyS2", "space_group": "R-3m", "share_of_atoms": 0.333, "formation_energy_eV_per_atom": -2.182, "structure_is_from": "the Materials Project"}], "energy_above_that_mixture_meV_per_atom": 0}, "notes_on_the_results": {"notes": ["Through its 6 S, Dy shares edges with 6 Ho. Through its 6 S, Ho shares edges with 3 Dy and 3 Ho. That count leaves out Rb.", "No moments survive from a start with parallel spins.", "The band gap is indirect, from Γ to the zone-boundary point k = (0, 1, 0). The least direct gap lies at a point near k = (0.5, 0.39, −0.5). Here k is in the reciprocal axes of the conventional cell."], "on_the_method": {"known_error": "On compounds with a large volume per atom in our tests, it missed measured formation enthalpies by 0.06 eV per atom and volumes by 1.7% on average. Its competing phases and elements may have used any of our builds. Put on one zero, their energies agreed within 0.13 meV per atom in nine of ten, but about one magnetic run in fifty ended in another state."}}, "run_times": {"relaxation_and_ground_state": ["The learned potential PET-OMat, first guess at the structure, which DFT may not use (12 atoms): 9 s on 4 vCPUs (AMD EPYC).", "Our DFT code, r²SCAN+rVV10 single point (12 atoms, 30 k-points, spin-polarised): 28 s on 4 vCPUs (Intel Xeon).", "Our DFT code, r²SCAN+rVV10 single point (12 atoms, 135 k-points): 9 s on 16 vCPUs (Intel Xeon).", "Our DFT code, r²SCAN+rVV10 relaxation (12 atoms, 30 k-points, 5 steps): 8 s on 16 vCPUs (Intel Xeon).", "Our DFT code, r²SCAN+rVV10 single point with band energies, 2 runs (12 atoms, 30 k-points): 9 s (bands at 77 k-points) and 10 s (bands at 34 k-points) on 16 vCPUs (Intel Xeon).", "Our DFT code, r²SCAN+rVV10 single point with band energies (12 atoms, 30 k-points, bands at 18 k-points): 22 s on 4 vCPUs (Intel Xeon).", "Together these used 14 vCPU-minutes."]}}